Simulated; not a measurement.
{"formula": "Rh3In2Sn", "space_group": "P-3m1", "property": "relaxed structure and formation energy", "method": {"name": "r²SCAN", "program": "dft", "known_error": "On alloys and other crystals with few anions or none in our tests, it missed measured formation enthalpies by 0.05 eV per atom and volumes by 1.5% on average. Its competing phases and elements may have used any of our builds. Put on one zero, their energies agreed within 0.13 meV per atom in nine of ten, but about one magnetic run in fifty ended in another state."}, "notes": ["A learned potential took the relaxation's first steps, and DFT finished it. No distortion of lower symmetry was looked for, except any that an order of spins or orbitals brings, so the crystal may be unstable against one.", "The values with spin–orbit coupling rest on a further run, with no atom moved and the spins started along c. All the others leave it out.", "The hull is built from a list of measured and predicted phases of these elements, in the same method. Most of those were relaxed by a learned potential and then loosely by DFT, which in a few left the potential's cell as it was.", "In our tests the cohesive energies of 22 transition metals missed by 0.4 eV per atom on average, and a compound carries its elements' errors in proportion.", "The states at the Fermi level are averaged over about 0.1 eV.", "A label such as Rh1 counts that element's sites, in the structure's order.", "The formation energy is relative to fcc Rh, tetragonal In and grey Sn.", "Our list of phases has no other structure of this formula, so none was compared.", "r²SCAN puts grey tin, the reference for Sn, about 0.1 eV per atom too far below white tin, the metal (against the real difference in Mehl et al., arXiv:2010.07168). So a metal's formation energy can be about 0.1 eV too high for each Sn atom, as our fit to measured intermetallics also finds, with a wide scatter. That changes its energy above the hull only where elemental Sn is a competing phase."], "caution": "Some of these results are doubtful; see the notes after them.", "structure": {"cell": {"a": 4.544, "c": 5.571}, "sites": [["Rh", "1a", 0, 0, 0], ["Rh", "2d", "1/3", "2/3", 0.3443], ["In", "2d", "1/3", "2/3", 0.8418], ["Sn", "1b", 0, 0, 0.5]], "relaxed_in": "r²SCAN", "before_relaxation": {"source": "a calculated one from the Alexandria database", "space_group": "P-3m1", "cell": {"a": 4.59, "c": 5.62}, "sites": [["Rh", "1a", 0, 0, 0], ["Rh", "2d", "1/3", "2/3", 0.3443], ["In", "2d", "1/3", "2/3", 0.8419], ["Sn", "1b", 0, 0, 0.5]]}}, "values": {"formation_energy_eV_per_atom": -0.448, "energy_above_hull_meV_per_atom": 58, "cohesive_energy_eV_per_atom": 4.51, "band_gap_eV": 0.0, "states_at_fermi_level_per_eV_per_atom": 0.67, "unenhanced_sommerfeld_coefficient_mJ_per_K2_per_mol_of_atoms": 1.58, "density_g_per_cm3": 10.95, "volume_Å3_per_atom": 16.61, "magnetic_order": "ferromagnetic", "kind_of_order_is_decided_in_this_method": false, "net_moment_μB_per_formula_unit": 0.73, "formation_energy_with_spin_orbit_eV_per_atom": -0.446, "band_gap_with_spin_orbit_eV": 0.0, "states_at_fermi_level_with_spin_orbit_per_eV_per_atom": 0.64, "dimensions_of_bonding": 3, "is_polar": false, "nearest_neighbours_Å": {"Rh–Sn": 2.76, "Rh–In": 2.77}, "neighbours": {"Rh1": "6 In at 2.77 Å, 2 Sn at 2.79 Å and 6 Rh at 3.25 Å", "Rh2": "3 Sn at 2.76 Å, 5 In (1 at 2.77, 1 at 2.80 and 3 at 2.82 Å) and 6 Rh (3 at 3.15 and 3 at 3.25 Å)", "In": "8 Rh (4 at 2.77, 1 at 2.80 and 3 at 2.82 Å), 3 In at 3.16 Å and 3 Sn at 3.24 Å", "Sn": "8 Rh (6 at 2.76 and 2 at 2.79 Å) and 6 In at 3.24 Å"}, "lowest_mixture_of_other_formulas": [{"formula": "RhIn", "space_group": "Pm-3m", "share_of_atoms": 0.667, "formation_energy_eV_per_atom": -0.515, "structure_is_from": "the Materials Project"}, {"formula": "RhSn", "space_group": "Pnma", "share_of_atoms": 0.333, "formation_energy_eV_per_atom": -0.488, "structure_is_by_analogy": true}], "energy_above_that_mixture_meV_per_atom": 58}, "notes_on_the_results": {"notes": ["The RhSn in the mixture lies 27 meV per atom below a measured form, which is in space group P2_13 (COD 1538742).", "The magnetic order is undecided, since the lowest states are too close to rank with confidence. DFT often gives a metal weak moments that the real one lacks, so this one's may not be real."]}, "run_times": {"relaxation_and_ground_state": ["The learned potential PET-MAD, first guess at the structure, which DFT may not use (6 atoms): 15 s on 4 vCPUs (AMD EPYC).", "r²SCAN single point, 11 runs: from 6 s (6 atoms, 448 k-points, light settings) to 21 s (6 atoms, 972 k-points, spin-polarised) on 4 vCPUs (AMD EPYC), summing to 2.3 min.", "r²SCAN single point, 4 runs (12 atoms, spin-polarised, light settings): from 9 s (224 k-points) to 12 s (256 k-points) on 16 vCPUs (AMD EPYC), summing to 42 s.", "r²SCAN relaxation (6 atoms, 448 k-points, spin-polarised, 4 steps): 9 s on 16 vCPUs (AMD EPYC).", "r²SCAN single point with band energies (6 atoms, 972 k-points, bands at 231 k-points, spin-polarised): 16 s on 16 vCPUs (AMD EPYC).", "r²SCAN single point with density of states (6 atoms, 243 k-points, 1,944-point k-mesh for the density of states, spin-polarised): 11 s on 16 vCPUs (AMD EPYC).", "r²SCAN+SOC single point with density of states (6 atoms, 243 k-points, 1,944-point k-mesh for the density of states): 27 s on 16 vCPUs (AMD EPYC).", "Together these used 38 vCPU-minutes."]}}